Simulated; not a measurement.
{"material": "amorphous SiO₂/largely crystalline HfO₂ with an oxide layer of 50% Ca and 50% Na", "family": "dipole layers between amorphous silica and largely crystalline hafnia", "design": {"dopant": "Na", "codopant": "Ca", "share": 50}, "added_cations_1e14_per_cm2": {"Ca": 3.63, "Na": 3.63}, "method": "Learned potentials made this structure. NEP89 quenched the two films, and PET-MAD relaxed them, and then, with every mass set to 25 u, melted the middle of the stack at 5000 K, held it at 3200 K for 4.5 ps, cooled it to 1400 K in 9 ps and then to 100 K, and relaxed it. r²SCAN at 500 eV (PAW, Γ point, dipole correction) then relaxed it for up to 12 steps, towards 0.12 eV/Å. Atoms tagged 0 stayed where the potentials put them, and those tagged 2 moved as one body. The undoped stacks' and crystalline oxides' values were calculated beforehand in the DFT code, with the same PAW files. A threshold shift is the vacuum step of a blank, which is the same stack with a layer of HfO₂, less this stack's.", "check_against_measurements": "This method missed its check: for six elements, differences between mean shifts were 0.32 V off, where 0.25 was allowed and predicting no change gives 0.44. That supports a large change's direction, and not its size. The other quantities are unchecked. No measured shift was compared for Ca. No measured shift was compared for Na.", "limits": "There is no silicon channel, gate metal or fixed charge, and the layer was put at the interface by hand. The potentials have no explicit long-range electrostatics. PET-MAD's energies favour large dipoles more than r²SCAN's do, so it probably exaggerates differences between layers. The slab's free faces can set its gap. The melt's height is fixed by an assumed volume for each oxide, which the added thickness mostly repeats.", "note": "This is one small glass. Its step scatters from glass to glass by 0.6 to 1.2 V, depending on the layer, so only the mean of many is a prediction. A state's shares are as the DFT code divides it among the atoms, and another division would give other shares.", "zero_of_the_shifts": "The blank only adds HfO₂ to HfO₂, which should shift nothing, yet its vacuum step lies 0.26 ± 0.05 V from that of the stack with no layer, for an unknown cause. So the zero of these shifts is unsure by about that much, and those from the blank were mostly more negative than the measured ones.", "threshold_shift_of_all_cells_V": {"mean": -1.185, "standard_error": 0.087, "cells": 128, "mean_from_the_stack_with_no_layer": -0.92}, "r2SCAN": {"vacuum_step_hafnia_less_silica_eV": -1.854, "slab_gap_eV": 3.612, "highest_filled_state_shares": {"O": 0.93, "Si": 0.0, "Hf": 0.03, "Na": 0.03, "Ca": 0.0}, "lowest_empty_state_shares": {"O": 0.42, "Si": 0.0, "Hf": 0.58, "Na": 0.0, "Ca": 0.0}, "threshold_shift_V": 0.828, "largest_force_left_eV_per_angstrom": 0.097, "dopants": {"Ca": {"effective_coordination_number": 4.85, "oxygen_bond_angstrom": 2.329, "share_of_its_oxygens_on_Si": 0.42, "share_of_its_oxygens_on_Hf": 0.58}, "Na": {"effective_coordination_number": 4.31, "oxygen_bond_angstrom": 2.405, "share_of_its_oxygens_on_Si": 0.35, "share_of_its_oxygens_on_Hf": 0.65}}, "Si_O_Si_bridges": 44, "oxygens_on_one_Si": 8, "O_O_bonds": 0}, "structure_from_the_learned_potentials": {"cell_angstrom": [10.5, 10.5, 28.0], "elements": "O Si O Si O O O O O O Si O Si O O O O Si O Si O O O Si O O Si O O O O Si Si Si O O Si O Si O O O O O O O Si Si Si O Si O Si Si O Si O O O O Si O Si Si O O O O O O Si O O Hf O O O O O O O Hf O O Hf O O Hf Hf Hf Hf O O O O O Hf O O O O O Hf O Hf Hf Hf O Hf O Hf Hf O O O Hf O Hf Hf O O O O Hf O O O O O O Hf O O Hf O O Hf O O Hf Hf O O O O Na O O O Na Ca Na Ca Ca O Ca Na O", "tags": "10001100010110110101101110011001111100011100111000100111100001000000010011211212221112221112221121211221212112211211211221221222211222112112221111111111111111", "positions_angstrom": [[1.086, 3.358, 10.07], [8.499, 0.38, 6.35], [6.005, 5.307, 7.942], [9.253, 5.872, 6.885], [8.42, 0.055, 13.61], [6.798, 3.505, 9.958], [2.183, 1.842, 8.13], [8.112, 10.235, 7.793], [0.698, 2.908, 6.21], [6.062, 9.136, 9.3], [9.8, 2.844, 7.057], [9.033, 5.282, 10.248], [1.017, 1.964, 9.246], [5.594, 0.103, 7.323], [5.118, 5.206, 12.072], [1.319, 0.798, 10.354], [1.512, 9.627, 7.799], [6.358, 8.4, 10.669], [10.091, 1.973, 8.394], [8.853, 6.832, 9.799], [4.378, 4.042, 9.705], [7.318, 10.379, 5.338], [7.053, 1.025, 9.573], [3.96, 4.88, 11.05], [7.17, 9.287, 11.788], [7.854, 5.862, 6.052], [1.434, 7.113, 6.035], [1.266, 10.101, 12.662], [2.863, 8.605, 9.742], [1.994, 0.681, 5.77], [9.397, 4.352, 7.423], [1.876, 8.758, 13.458], [1.851, 0.919, 11.908], [1.264, 3.632, 11.666], [8.023, 4.835, 12.758], [4.947, 8.031, 11.382], [5.011, 2.874, 6.135], [5.503, 6.865, 5.834], [4.252, 7.87, 5.842], [7.256, 7.098, 10.368], [2.444, 7.809, 12.254], [3.412, 1.034, 12.273], [9.069, 6.907, 8.148], [4.816, 9.271, 5.126], [9.738, 7.89, 10.55], [3.305, 6.207, 10.379], [7.42, 2.164, 10.639], [2.5, 8.381, 8.191], [2.096, 2.129, 6.526], [8.59, 2.023, 6.327], [3.383, 7.685, 10.962], [5.71, 4.23, 5.554], [5.738, 3.947, 8.818], [9.041, 4.403, 11.612], [8.836, 2.789, 11.159], [6.992, 0.066, 12.888], [0.074, 4.568, 12.216], [1.685, 7.072, 7.655], [0.053, 6.23, 5.917], [9.991, 10.393, 6.044], [1.025, 9.971, 6.269], [6.784, 1.488, 12.015], [6.66, 10.376, 8.505], [6.28, 5.552, 6.341], [3.852, 8.416, 7.309], [5.303, 1.534, 5.253], [3.381, 3.003, 6.1], [5.571, 2.79, 7.679], [1.128, 8.597, 5.44], [1.105, 2.237, 12.492], [5.718, 0.02, 5.7], [2.946, 6.941, 5.35], [3.154, 6.462, 16.519], [6.704, 0.878, 18.297], [6.376, 9.144, 21.054], [7.713, 7.399, 18.466], [2.56, 1.624, 15.286], [6.373, 3.897, 21.055], [4.521, 4.763, 19.202], [8.126, 3.571, 22.866], [8.126, 8.822, 22.867], [4.624, 5.011, 21.349], [3.193, 9.101, 14.344], [0.564, 2.333, 18.46], [9.787, 4.03, 18.234], [9.874, 9.145, 21.05], [1.132, 1.128, 22.814], [8.124, 10.26, 21.34], [9.872, 7.266, 18.695], [2.754, 5.716, 18.333], [7.131, 6.803, 16.416], [9.878, 1.17, 20.859], [4.626, 1.128, 22.813], [2.872, 3.898, 21.056], [6.581, 4.891, 16.877], [3.282, 9.434, 16.968], [4.626, 10.258, 21.341], [4.911, 9.976, 19.197], [1.123, 3.568, 22.874], [1.272, 10.26, 19.246], [5.23, 2.503, 14.556], [6.375, 6.421, 20.864], [2.874, 7.674, 22.445], [9.861, 8.99, 17.78], [2.874, 2.422, 22.441], [4.145, 7.994, 15.812], [9.875, 2.424, 22.442], [9.643, 5.944, 17.322], [1.159, 2.405, 16.442], [1.12, 8.822, 22.868], [1.125, 5.009, 21.348], [10.015, 0.426, 18.461], [10.43, 0.77, 16.546], [2.877, 1.175, 20.853], [5.327, 2.356, 18.218], [2.804, 8.974, 18.729], [4.62, 3.569, 22.869], [5.964, 8.131, 19.089], [4.106, 1.032, 14.17], [9.878, 3.894, 21.055], [8.118, 1.132, 22.811], [1.494, 7.454, 18.606], [1.131, 6.381, 22.817], [1.124, 10.261, 21.34], [8.131, 10.32, 19.286], [2.879, 6.424, 20.861], [2.873, 9.149, 21.059], [9.874, 6.42, 20.864], [8.127, 6.38, 22.819], [8.021, 2.522, 18.32], [6.426, 4.004, 18.591], [6.373, 1.171, 20.855], [4.626, 8.818, 22.867], [6.376, 7.672, 22.446], [0.938, 4.994, 19.199], [8.178, 4.865, 19.292], [9.875, 7.677, 22.443], [4.161, 7.384, 18.927], [7.37, 0.324, 16.64], [6.373, 2.423, 22.439], [8.127, 5.01, 21.346], [4.625, 6.378, 22.823], [10.147, 3.646, 16.267], [2.532, 3.869, 17.312], [5.567, 6.755, 15.023], [6.15, 3.499, 12.879], [5.821, 8.279, 17.053], [5.722, 10.284, 13.815], [8.266, 7.418, 15.0], [4.378, 4.332, 15.671], [6.602, 6.542, 13.022], [7.53, 2.165, 15.352], [3.209, 2.575, 19.018], [9.676, 9.076, 12.303], [2.754, 4.172, 11.901], [9.143, 9.554, 15.574], [10.17, 6.04, 14.828], [0.529, 8.201, 14.107]]}, "structure_after_r2SCAN": {"cell_angstrom": [10.5, 10.5, 28.0], "elements": "O Si O Si O O O O O O Si O Si O O O O Si O Si O O O Si O O Si O O O O Si Si Si O O Si O Si O O O O O O O Si Si Si O Si O Si Si O Si O O O O Si O Si Si O O O O O O Si O O Hf O O O O O O O Hf O O Hf O O Hf Hf Hf Hf O O O O O Hf O O O O O Hf O Hf Hf Hf O Hf O Hf Hf O O O Hf O Hf Hf O O O O Hf O O O O O O Hf O O Hf O O Hf O O Hf Hf O O O O Na O O O Na Ca Na Ca Ca O Ca Na O", "tags": "10001100010110110101101110011001111100011100111000100111100001000000010011211212221112221112221121211221212112211211211221221222211222112112221111111111111111", "positions_angstrom": [[1.124, 3.342, 10.061], [8.499, 0.38, 6.35], [6.005, 5.307, 7.942], [9.253, 5.872, 6.885], [8.436, 0.048, 13.514], [6.832, 3.516, 9.929], [2.183, 1.842, 8.13], [8.112, 10.235, 7.793], [0.698, 2.908, 6.21], [6.085, 9.094, 9.249], [9.8, 2.844, 7.057], [9.068, 5.254, 10.227], [1.011, 1.957, 9.229], [5.594, 0.103, 7.323], [5.187, 5.146, 12.031], [1.23, 0.764, 10.324], [1.512, 9.627, 7.799], [6.362, 8.379, 10.632], [10.091, 1.973, 8.394], [8.867, 6.804, 9.79], [4.383, 3.966, 9.706], [7.318, 10.379, 5.338], [7.041, 1.01, 9.587], [4.008, 4.845, 11.033], [7.18, 9.322, 11.695], [7.854, 5.862, 6.052], [1.434, 7.113, 6.035], [1.331, 10.054, 12.578], [2.873, 8.596, 9.736], [1.994, 0.681, 5.77], [9.397, 4.352, 7.423], [1.82, 8.647, 13.333], [1.888, 0.881, 11.831], [1.313, 3.607, 11.652], [8.088, 4.795, 12.743], [4.952, 8.018, 11.358], [5.011, 2.874, 6.135], [5.503, 6.865, 5.834], [4.252, 7.87, 5.842], [7.28, 7.077, 10.372], [2.382, 7.677, 12.148], [3.456, 0.981, 12.112], [9.069, 6.907, 8.148], [4.816, 9.271, 5.126], [9.776, 7.85, 10.522], [3.404, 6.168, 10.299], [7.401, 2.17, 10.633], [2.5, 8.381, 8.191], [2.096, 2.129, 6.526], [8.59, 2.023, 6.327], [3.401, 7.633, 10.915], [5.71, 4.23, 5.554], [5.738, 3.947, 8.818], [9.069, 4.354, 11.573], [8.853, 2.747, 11.123], [6.981, 0.057, 12.835], [0.097, 4.514, 12.202], [1.685, 7.072, 7.655], [0.053, 6.23, 5.917], [9.991, 10.393, 6.044], [1.025, 9.971, 6.269], [6.774, 1.508, 12.014], [6.66, 10.376, 8.505], [6.28, 5.552, 6.341], [3.852, 8.416, 7.309], [5.303, 1.534, 5.253], [3.381, 3.003, 6.1], [5.571, 2.79, 7.679], [1.128, 8.597, 5.44], [1.168, 2.2, 12.462], [5.718, 0.02, 5.7], [2.946, 6.941, 5.35], [3.044, 6.228, 16.296], [6.602, 0.644, 17.964], [6.185, 8.915, 20.825], [7.595, 7.191, 18.354], [2.453, 1.335, 15.156], [6.182, 3.668, 20.826], [4.337, 4.495, 18.979], [7.935, 3.342, 22.637], [7.934, 8.593, 22.638], [4.432, 4.782, 21.12], [3.158, 8.906, 14.209], [0.377, 2.1, 18.22], [9.58, 3.767, 17.979], [9.683, 8.916, 20.821], [0.941, 0.9, 22.584], [7.933, 10.031, 21.111], [9.734, 6.958, 18.471], [2.59, 5.497, 18.093], [7.094, 6.593, 16.288], [9.686, 0.941, 20.63], [4.435, 0.9, 22.584], [2.681, 3.669, 20.827], [6.402, 4.721, 16.728], [3.16, 9.196, 16.784], [4.435, 10.03, 21.112], [4.694, 9.726, 19.002], [0.932, 3.34, 22.644], [1.093, 10.021, 19.011], [5.029, 2.45, 14.442], [6.184, 6.192, 20.635], [2.683, 7.446, 22.216], [9.723, 8.71, 17.556], [2.683, 2.193, 22.212], [4.074, 7.771, 15.653], [9.684, 2.195, 22.212], [9.328, 5.714, 17.042], [1.043, 2.184, 16.238], [0.929, 8.593, 22.638], [0.934, 4.78, 21.119], [9.832, 0.147, 18.186], [10.292, 0.544, 16.289], [2.686, 0.946, 20.624], [5.184, 2.088, 17.955], [2.65, 8.744, 18.527], [4.429, 3.34, 22.64], [5.808, 7.903, 18.896], [4.065, 0.919, 14.052], [9.687, 3.665, 20.825], [7.926, 0.903, 22.582], [1.35, 7.215, 18.338], [0.94, 6.152, 22.588], [0.932, 10.032, 21.111], [7.942, 10.092, 19.054], [2.688, 6.196, 20.632], [2.682, 8.92, 20.83], [9.683, 6.192, 20.634], [7.935, 6.152, 22.59], [7.883, 2.288, 18.048], [6.236, 3.751, 18.375], [6.182, 0.942, 20.626], [4.435, 8.589, 22.638], [6.184, 7.444, 22.216], [0.671, 4.832, 18.931], [7.996, 4.604, 19.074], [9.684, 7.448, 22.214], [4.015, 7.127, 18.692], [7.422, 0.074, 16.394], [6.182, 2.194, 22.21], [7.936, 4.782, 21.117], [4.434, 6.149, 22.594], [9.98, 3.372, 16.004], [2.344, 3.649, 17.118], [5.508, 6.545, 14.89], [6.226, 3.499, 13.02], [5.75, 8.092, 16.881], [5.715, 10.213, 13.738], [8.145, 7.222, 14.806], [4.284, 4.314, 15.424], [6.66, 6.528, 12.958], [8.319, 1.801, 15.225], [3.099, 2.318, 18.775], [9.72, 9.335, 11.992], [2.775, 4.2, 11.9], [9.207, 9.217, 15.312], [9.965, 5.828, 14.366], [0.413, 8.169, 13.919]]}, "run_times": ["melt and quench of 2 cells with the learned potential PET-MAD, 64 runs (158 atoms): 2,185 to 5,118 s each on 4 vCPUs (AMD EPYC, Intel Xeon).", "r²SCAN relaxation, 128 runs (158 atoms): 114 to 1,376 s each on 16 vCPUs (AMD EPYC, Intel Xeon).", "HSE06 single point, 4 runs (158 atoms): 381 to 628 s each on 16 vCPUs (AMD EPYC)."]}